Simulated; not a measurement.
{"formula": "Ca2SnS3", "space_group": "Immm", "property": "Bader charges", "method": {"name": "r²SCAN, with Bader's analysis of the density", "program": "our DFT code", "known_error": "In our tests on over 100 crystals, our DFT code's and VASP's mean charges of an element differed by 0.01 e in the median, and by about 0.3 e at most, in perchlorates, where our DFT code's match a calculation with all the electrons."}, "notes": ["A Bader charge is not an oxidation state: in a salt it's usually smaller, and in an alloy it also counts how the atoms share the space.", "Our own script averages the atoms' charges, and gives any maximum of the density on a bond between two like atoms of a non-metal or metalloid to those atoms.", "The values leave out spin–orbit coupling.", "The remaining notes are on the crystal's structure and ground state.", "The gap in r²SCAN is typically 20 to 30% too narrow, by our tests."], "structure": {"cell": {"a": 4.057, "b": 5.744, "c": 12.265}, "sites": [["Ca", "4i", 0, 0, 0.3345], ["Sn", "2a", 0, 0, 0], ["S", "2d", 0.5, 0, 0.5], ["S", "4j", 0.5, 0, 0.1721]], "relaxed_in": "r²SCAN", "starting_structure": "a calculated one from the Alexandria database"}, "values": {"mean_charges_e": {"Ca": 1.52, "Sn": 1.06, "S": -1.37}, "mean_basin_volumes_Å3": {"Ca": 13.5, "Sn": 22.2, "S": 31.2}}, "ground_state": {"method": "r²SCAN", "program": "our DFT code", "energy_above_hull_meV_per_atom": 54, "magnetic_order": "none"}, "run_times": {"this_property": ["Our DFT code, r²SCAN single point with Bader charges (6 atoms, 243 k-points): 7 s on 4 vCPUs (AMD EPYC)."]}}